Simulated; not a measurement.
{"formula": "MgCu4ZnGa2", "space_group": "P4/mmm", "property": "orbital make-up of the electronic states", "method": {"name": "r²SCAN, with Löwdin's projections of the states", "program": "our DFT code", "known_error": "In our tests on 61 crystals, our DFT code and VASP agreed within 0.05 eV on a centre and 1 point on a share nine times in ten, but another choice of orbitals often changes a share by 10 to 60% of itself, and typically moves a centre by 0.1 eV, or by 0.3 for an early metal's d and 0.7 for a metal's p."}, "notes": ["Our DFT code projects the states on free atoms' orbitals, made orthogonal by Löwdin's method, and our own script averages over energy, so counts and shares are approximate.", "A shell's centre is the mean energy of the middle 80% of its filled states, over all its element's atoms, and its marks are the means around their 10% and 90% points. Its count includes its share of the bonds, so a formally empty shell has one too.", "In our tests against measurement (in arXiv:1505.05245 and arXiv:2007.11150), r²SCAN put the d states of Zn and Cd 1.6 to 3.2 eV too high.", "Energies are from the Fermi level, and states are counted down to −12 eV, or −17 for Zn 3d, Ga 4s and Ga 4p. A shell may have gaps between its marks, so its centre is a mean and needn't be a level. Weight in a distant band can pull a mark far out, and the centre too.", "Densities of states are of both spins, and are converged to about 5%, except beside narrow peaks and in dips. Those at the Fermi level are averaged over about 0.1 eV, so beside a steep edge they take in its tail.", "The rest of the states lies in shells that aren't named, such as most elements' outer s, or in no orbital, as between the atoms. Most metals' empty p shells aren't projected on, so their neighbours' counts and shares take in part of that weight."], "values": {"filled_shells": {"Cu 3d": {"electrons_per_atom": 9.8, "centre_eV": -3.77, "lower_mark_eV": -4.8, "upper_mark_eV": -2.9}, "Zn 3d": {"electrons_per_atom": 10.0, "centre_eV": -8.07, "lower_mark_eV": -8.3, "upper_mark_eV": -7.4}, "Ga 4s": {"electrons_per_atom": 1.4, "centre_eV": -7.35, "lower_mark_eV": -10.0, "upper_mark_eV": -2.0}, "Ga 4p": {"electrons_per_atom": 3.3, "centre_eV": -3.79, "lower_mark_eV": -7.5, "upper_mark_eV": -0.8}}, "states_at_the_fermi_level_per_eV_per_atom": 0.19, "mean_states_per_eV_per_atom_in_ranges_from_the_fermi_level": {"−1.5 to 0 eV": 0.26, "−0.3 to 0 eV": 0.21, "0 to 0.3 eV": 0.18, "0 to 1.5 eV": 0.22}, "shares_at_the_fermi_level_percent": {"Ga 4p": 48, "Cu 3d": 16, "Ga 4s": 7, "the rest": 29}, "states_at_the_fermi_level_per_eV_per_atom_of_its_element": {"Cu 3d": 0.059, "Zn 3d": 0.007, "Ga 4s": 0.051, "Ga 4p": 0.36}}, "structure": {"cell": {"a": 4.203, "c": 6.004}, "sites": [["Mg", "1a", 0, 0, 0], ["Cu", "4i", 0, 0.5, 0.2628], ["Zn", "1d", 0.5, 0.5, 0.5], ["Ga", "1b", 0, 0, 0.5], ["Ga", "1c", 0.5, 0.5, 0]], "relaxed_in": "r²SCAN", "starting_structure": "a calculated one from the Open Quantum Materials Database"}, "ground_state": {"method": "r²SCAN", "program": "our DFT code", "energy_above_hull_meV_per_atom": 66, "magnetic_order": "none"}, "notes_on_the_results": {"notes": ["Within 1.5 eV of the Fermi level the density of states, per eV and atom and averaged over about 0.1 eV, is highest (0.32) at the lower end of that range. Within 1.5 eV of the Fermi level it is lowest (0.16) at +0.30 eV."]}, "run_times": {"this_property": ["Our DFT code, r²SCAN single point with density of states (8 atoms, 486 k-points, 2,816-point k-mesh for the density of states): 17 s on 16 vCPUs (AMD EPYC)."]}}